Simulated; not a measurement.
{"formula": "Ba2GaSe4", "space_group": "P2_1/c", "property": "relaxed structure and ground state", "method": {"name": "vdW-DF3-opt2", "program": "VASP 6.6.1", "in_general": "The crystal is relaxed with density functional theory in VASP, a plane-wave PAW code, using vdW-DF3-opt2, a nonlocal van der Waals functional, with spin. DFT starts from a learned potential's guess (PET-MAD or PET-OMat) where that lies near the starting structure, and from the starting structure too where the guess goes far. A few collinear magnetic orders are tried wherever a moment survives, and the relaxation keeps the starting symmetry unless such an order lowers it. All this is at 0 K, for perfectly ordered crystals, without zero-point energy, spin–orbit coupling or a Hubbard U. VASP gives the energies, forces and stresses, and our own optimiser moves the atoms and the cell, with the stress corrected for the finite cutoff."}, "structure": {"cell": {"a": 13.212, "b": 6.429, "c": 20.523, "beta": 104.5}, "sites": [["Ba", "4e", 0.0256, 0.2326, 0.1872], ["Ba", "4e", 0.119, 0.2379, 0.4615], ["Ba", "4e", 0.3522, 0.7429, 0.4502], ["Ba", "4e", 0.3914, 0.2355, 0.2829], ["Ga", "4e", 0.1967, 0.6799, 0.6009], ["Ga", "4e", 0.3878, 0.1734, 0.5979], ["Se", "4e", 0.0801, 0.7278, 0.1673], ["Se", "4e", 0.1077, 0.7364, 0.4815], ["Se", "4e", 0.1864, 0.0469, 0.3245], ["Se", "4e", 0.1877, 0.0751, 0.8239], ["Se", "4e", 0.2276, 0.1975, 0.126], ["Se", "4e", 0.3758, 0.7035, 0.1155], ["Se", "4e", 0.3846, 0.2452, 0.4829], ["Se", "4e", 0.454, 0.7362, 0.3197]], "relaxed_in": "vdW-DF3-opt2", "starting_structure": "a calculated one from the Materials Project", "before_relaxation": {"space_group": "P2_1/c", "cell": {"a": 13.436, "b": 6.541, "c": 21.035, "beta": 104.29}, "sites": [["Ba", "4e", 0.0275, 0.2315, 0.1876], ["Ba", "4e", 0.1184, 0.2372, 0.462], ["Ba", "4e", 0.3542, 0.7432, 0.4515], ["Ba", "4e", 0.3932, 0.235, 0.2838], ["Ga", "4e", 0.1965, 0.6831, 0.5998], ["Ga", "4e", 0.3849, 0.1769, 0.5982], ["Se", "4e", 0.0793, 0.7272, 0.1644], ["Se", "4e", 0.1108, 0.735, 0.4827], ["Se", "4e", 0.1867, 0.0503, 0.3258], ["Se", "4e", 0.1879, 0.0802, 0.8251], ["Se", "4e", 0.2286, 0.1868, 0.1258], ["Se", "4e", 0.3726, 0.693, 0.1157], ["Se", "4e", 0.3837, 0.2453, 0.4857], ["Se", "4e", 0.4579, 0.7362, 0.3218]]}}, "values": {"volume_Å3_per_atom": 30.14, "density_g_per_cm3": 5.2, "formation_energy_eV_per_atom": -1.473, "band_gap_eV": 0.91, "least_direct_gap_eV": 0.91, "magnetic_order": "none"}, "notes_on_the_results": {"notes": ["Relaxed Ba₂GaSe₄: space group P2_1/c, 56 atoms in the primitive cell, 30.14 Å³ per atom, 5.20 g/cm³", "Neighbours: Ba1 has 9 Se at 3.23 to 3.60 Å. Ba2 has 8 Se at 3.23 to 3.48 Å. Ba3 has 8 Se at 3.28 to 3.58 Å [BaSe₈ triangular dodecahedron]. Ba4 has 8 Se (7 at 3.25 to 3.41 and 1 at 4.13 Å) and 1 Ga at 3.83 Å [1 more Se at 4.53 Å]. Ga1 and Ga2 have 4 Se at 2.37 to 2.49 Å [GaSe₄ tetrahedron, angles 100 to 127°]. Se1 and Se8 have 1 Ga at 2.37 to 2.41 Å and 4 Ba at 3.23 to 3.60 Å. Se2 has 1 Ga at 2.46 Å and 5 Ba at 3.24 to 3.48 Å. Se3 and Se4 have 1 Se at 2.43 Å and 5 Ba at 3.25 to 3.58 Å. Se5 has 2 Ga at 2.47 and 2.49 Å (113° apart) and 3 Ba (1 at 3.23, 1 at 3.35 and 1 at 3.41 Å). Se6 has 2 Ga at 2.43 and 2.46 Å (112° apart) and 2 Ba at 3.26 and 3.35 Å. Se7 has 1 Ga at 2.39 Å and 5 Ba (4 at 3.28 to 3.43 and 1 at 4.13 Å).", "Formation energy: −1.473 eV per atom, from bcc Ba (space group Im-3m), α-Ga (space group Cmce) and trigonal Se (space group P3_121).", "Magnetism: no moments survive from a start with parallel spins.", "Band gap (vdW-DF3-opt2): 0.91 eV, direct, at the zone-boundary point k = (0, 0.5, 0). The valence bands are as high at a point near k = (0.5, 0.45, 0), to within 0.01 eV. Here k is in the reciprocal axes of the conventional cell."]}, "run_times": {"this_calculation": ["The learned potential PET-MAD, first guess at the structure, which DFT may not use (56 atoms): 14 s on 4 vCPUs (AMD EPYC).", "VASP, vdW-DF3-opt2 single point, 2 runs (56 atoms): 7.0 min (4 k-points, spin-polarised, light settings) and 14 min (18 k-points) on 32 vCPUs (AMD EPYC).", "The learned potential PET-OMat, finite-difference Hessian to precondition DFT's relaxation, 2 runs (56 atoms): 15 to 23 s each on 4 vCPUs.", "VASP, vdW-DF3-opt2 relaxation, 2 runs (56 atoms): 28 min (4 k-points, 4 steps) and 29 min (8 k-points, 3 steps) on 32 vCPUs (AMD EPYC).", "VASP, vdW-DF3-opt2 single point with band energies (56 atoms, 18 k-points, bands at 96 k-points): 99 min on 32 vCPUs (AMD EPYC).", "Together these used 94 vCPU-hours."]}}